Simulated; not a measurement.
{"formula": "Fe2Si", "space_group": "P-3m1", "property": "magnetic moments under pressure", "method": {"name": "r²SCAN, from cells of slightly less and more volume with the shape and atoms relaxed, at 0 K", "program": "dft", "known_error": "In our tests of r²SCAN on three strongly magnetic metals, the net moment's fall with pressure was within 12% of the measured one in two of them, but three times too small in YFe₂, and in 29 crystals whose d ln m/d ln V was 1 or more, another meta-GGA found no magnetic order in half, and typically differed by a factor of two in the rest."}, "notes": ["The remaining notes are on the crystal's structure and ground state.", "r²SCAN puts the magnetic metals Cr, Fe and Co too low in energy beside many of their compounds, so one that has been made can seem unstable, most of all where that element is among its competing phases.", "r²SCAN can give a metal moments that are too large, or that the real one lacks, and can choose the wrong order."], "structure": {"cell": {"a": 3.898, "c": 4.813}, "sites": [["Fe", "1a", 0, 0, 0], ["Fe", "1b", 0, 0, 0.5], ["Fe", "2d", "1/3", "2/3", 0.1789], ["Si", "2d", "1/3", "2/3", 0.6797]], "relaxed_in": "r²SCAN", "starting_structure": "a calculated one from the Materials Project"}, "values": {"log_moment_slope_with_log_volume": 1.24, "hydrostatic_bulk_modulus_GPa": 241}, "ground_state": {"method": "r²SCAN", "program": "dft", "energy_above_hull_meV_per_atom": 28, "magnetic_order": "antiferromagnetic"}, "notes_on_the_results": {"notes": ["With 2% less and more volume (steps of 0.02 in ln V), and the shape and atoms relaxed, in the same magnetic order, the pressure changes by +5.07 and −4.55 GPa, which is a bulk modulus of 241 GPa. Each 1% of volume changes a by 0.32% and c by 0.36%.", "The integral of the spin density's size, which is 0.96 μB per atom, changes by −2.33% when squeezed and by +2.63% when stretched, so d ln m/d ln V is 1.24."]}, "run_times": {"this_property": ["r²SCAN relaxation in a fixed cell, 5 runs (12 atoms, 845 k-points, spin-polarised): from 17 s (1 step) to 79 s (3 steps) on 16 vCPUs, summing to 4.4 min."]}}